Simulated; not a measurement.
{"material": "amorphous Nd₀.₇Al₀.₃O₁.₀₉N₀.₂₇ on InGaSb₂", "family": "amorphous insulators on silicon, germanium and other cubic channels", "design": {"channel": "InGaSb2", "host": "Nd", "guest": "Al", "share": 0.3, "nitrogen": 0.2}, "what": "one periodic stack of amorphous Nd₀.₇Al₀.₃O₁.₀₉N₀.₂₇ and InGaSb₂(001), with two interfaces", "formula": "Al21Ga24In24Nd49N22O84Sb40", "method": "A stack is periodic, with two abrupt interfaces on InGaSb₂(001), and has no native oxide, interlayer, hydrogen or fixed charge. Both of the channel's faces end in Ga and In. The insulator has just enough extra anions to take the electrons of the faces' cut bonds. The channel is an unstrained, ordered cell of eight atoms, and not a random alloy. The insulator was melted and quenched between the faces by the learned potential PET-MAD, with every mass set to 25 u, under restraints that keep the channel whole, its back bonds free of anions, the anions apart and the film unpolarised. Then r²SCAN relaxed it for up to about eight steps at one k-point, with the channel's inner planes held, and lined up the two sides by the potentials at their atoms. The insulator's edges are medians over 6 cells of the glass alone, which PET-MAD quenched and r²SCAN relaxed. They are from PBE0 with 1/ε∞ of exact exchange, in one snapshot of PET-MAD's zero-point and 300 K vibrations. The channel's edges are HSE06's at r²SCAN's lattice, with the valence edge raised as spin–orbit coupling raises r²SCAN's. The code is our DFT code, but for the channel's lattice and spin–orbit shift and the glass's ε∞, which are VASP's.", "check_against_measurements": {"summary": "This method failed its check, against internal photoemission from one group on 12 channels and photoemission from seven groups on silicon. Between channels, a change in the insulator's conduction edge over the channel's valence edge was 0.68 eV off (root mean square), where 0.5 was allowed and predicting no change gives 0.70. A change of insulator was 0.69 eV off for electrons, against 0.64, and 0.87 for holes, against 0.92. Without silica, both were about twice as far off as predicting no change. Against internal photoemission, the conduction edges of insulators other than silica lay 0.5 eV too low on silicon, on average, and 0.5 eV too high on germanium. Barriers for holes were 0.7 eV too high on average, and Al₂O₃'s and HfO₂'s on silicon 0.9 to 2.3 eV too high. Nine of the alloy channels weren't compared, SiGe among them. The channel's gap, which the barrier for electrons subtracts, is unchecked, as are the density, the permittivity and the bonds.", "properties": {}}, "known_limit": "Where our DFT code holds a lanthanide's 4f shell in the core, it uses pslibrary's PAW files with an added f projector. That projector was set by agreement with VASP, so a repeat in VASP isn't wholly independent.", "caveats": ["The potential feels no long-range field, and it sets where the ions near the interface end up, and so the interface's dipole. Melting eight pairs again in r²SCAN moved their mean barriers by up to 0.7 eV, and the standard errors leave that out.", "A stack has a gap if r²SCAN gives it over 0.3 eV at its one k-point. The others are averaged in, and the mean is unsound if they are the majority.", "The learned potential treated Nd as La. DFT has Nd with its 4f shell in the core, so the edges leave out any 4f levels.", "By our own rule, a cell is partly crystallised if its cations' strongest Bragg peak is over half a perfect crystal's. Glassy ones have 0.15 to 0.4 of it, and some lie between.", "The hybrid's gaps of these glasses can miss those of real films by about 2 eV either way. Silica's is 9.9 eV against a measured 8.9 (Afanas'ev and Stesmans, 2000)."], "caution": "Some of these results are doubtful; see the notes after them.", "this_stack": {"electron_barrier_ev": 1.996, "hole_barrier_ev": 1.847, "r2scan_gap_at_one_k_point_ev": 0.937}, "mean_of_all_stacks": {"electron_barrier_ev": 2.361, "hole_barrier_ev": 1.483, "percent_with_a_gap": 70.0}, "partly_crystallised": false, "strongest_bragg_peak_of_the_cations": 0.197, "mean_atom_of_the_channel_faces": {"bonds_to_insulator_anions": 2.062, "bonds_to_insulator_cations": 0.125, "bonds_along_the_face": 0.0, "share_with_under_four_bonds": 0.0}, "largest_force_left_ev_angstrom": 0.192, "quench_ps": 14.1, "structure_from_learned_potential": {"lattice_angstrom": [[12.697, 0.0, 0.0], [0.0, 12.697, 0.0], [0.0, 0.0, 35.404]], "sites_fractional": [["Ga", 0.0354, 0.049, 0.455], ["In", 0.2511, 0.2083, 0.4533], ["Ga", 0.9769, 0.4574, 0.4532], ["In", 0.2559, 0.7482, 0.4305], ["Ga", 0.4623, 0.9469, 0.4478], ["In", 0.7656, 0.244, 0.4554], ["Ga", 0.5398, 0.5229, 0.4512], ["In", 0.7395, 0.6925, 0.4458], ["Sb", 0.1248, 0.3592, 0.4101], ["Sb", 0.3911, 0.1096, 0.4048], ["Sb", 0.0983, 0.8791, 0.4058], ["Sb", 0.3996, 0.611, 0.4005], ["Sb", 0.625, 0.3679, 0.4074], ["Sb", 0.8934, 0.1289, 0.4054], ["Sb", 0.6197, 0.857, 0.4076], ["Sb", 0.8904, 0.5988, 0.4006], ["Ga", 0.004, 0.252, 0.3595], ["In", 0.2436, 0.9946, 0.3601], ["Ga", 0.9949, 0.7464, 0.3592], ["In", 0.2451, 0.4923, 0.3604], ["Ga", 0.5029, 0.2504, 0.3605], ["In", 0.7503, 0.9985, 0.362], ["Ga", 0.5022, 0.7494, 0.3577], ["In", 0.7429, 0.492, 0.3576], ["Sb", 0.1164, 0.125, 0.3138], ["Sb", 0.3836, 0.375, 0.3138], ["Sb", 0.1164, 0.625, 0.3138], ["Sb", 0.3836, 0.875, 0.3138], ["Sb", 0.6164, 0.125, 0.3138], ["Sb", 0.8836, 0.375, 0.3138], ["Sb", 0.6164, 0.625, 0.3138], ["Sb", 0.8836, 0.875, 0.3138], ["Ga", 0.0, 0.0, 0.269], ["In", 0.25, 0.25, 0.269], ["Ga", 0.0, 0.5, 0.269], ["In", 0.25, 0.75, 0.269], ["Ga", 0.5, 0.0, 0.269], ["In", 0.75, 0.25, 0.269], ["Ga", 0.5, 0.5, 0.269], ["In", 0.75, 0.75, 0.269], ["Sb", 0.1164, 0.375, 0.2242], ["Sb", 0.3836, 0.125, 0.2242], ["Sb", 0.1164, 0.875, 0.2242], ["Sb", 0.3836, 0.625, 0.2242], ["Sb", 0.6164, 0.375, 0.2242], ["Sb", 0.8836, 0.125, 0.2242], ["Sb", 0.6164, 0.875, 0.2242], ["Sb", 0.8836, 0.625, 0.2242], ["Ga", 0.0, 0.25, 0.1793], ["In", 0.25, 0.0, 0.1793], ["Ga", 0.0, 0.75, 0.1793], ["In", 0.25, 0.5, 0.1793], ["Ga", 0.5, 0.25, 0.1793], ["In", 0.75, 0.0, 0.1793], ["Ga", 0.5, 0.75, 0.1793], ["In", 0.75, 0.5, 0.1793], ["Sb", 0.1164, 0.125, 0.1345], ["Sb", 0.3836, 0.375, 0.1345], ["Sb", 0.1164, 0.625, 0.1345], ["Sb", 0.3836, 0.875, 0.1345], ["Sb", 0.6164, 0.125, 0.1345], ["Sb", 0.8836, 0.375, 0.1345], ["Sb", 0.6164, 0.625, 0.1345], ["Sb", 0.8836, 0.875, 0.1345], ["Ga", 0.0038, 0.9971, 0.09], ["In", 0.2438, 0.2599, 0.0868], ["Ga", 0.9998, 0.4978, 0.0894], ["In", 0.245, 0.7564, 0.0863], ["Ga", 0.4998, 0.0008, 0.0893], ["In", 0.7526, 0.2501, 0.0915], ["Ga", 0.4859, 0.51, 0.092], ["In", 0.7537, 0.7511, 0.0884], ["Sb", 0.129, 0.4073, 0.0403], ["Sb", 0.3799, 0.1244, 0.0426], ["Sb", 0.1114, 0.8856, 0.0381], ["Sb", 0.3765, 0.6244, 0.0412], ["Sb", 0.6047, 0.3764, 0.0532], ["Sb", 0.9046, 0.1427, 0.0485], ["Sb", 0.629, 0.8907, 0.0429], ["Sb", 0.8865, 0.6246, 0.0426], ["Ga", 0.0381, 0.2544, 0.0012], ["In", 0.22, 0.0456, 0.9922], ["Ga", 0.0043, 0.7411, 0.9937], ["In", 0.2222, 0.563, 0.9809], ["Ga", 0.5095, 0.2539, 0.0039], ["In", 0.7442, 0.059, 0.0056], ["Ga", 0.5139, 0.7473, 0.0039], ["In", 0.7045, 0.529, 0.0121], ["Al", 0.5632, 0.2412, 0.6599], ["O", 0.3454, 0.6288, 0.9366], ["N", 0.2148, 0.1692, 0.584], ["N", 0.1706, 0.3865, 0.6164], ["Nd", 0.0064, 0.1363, 0.9232], ["Al", 0.3771, 0.6294, 0.7959], ["O", 0.3772, 0.8559, 0.8784], ["Al", 0.5742, 0.5722, 0.8582], ["Nd", 0.1045, 0.3611, 0.678], ["O", 0.5195, 0.1186, 0.5502], ["O", 0.6245, 0.4385, 0.7332], ["O", 0.4574, 0.8061, 0.7312], ["Nd", 0.788, 0.8934, 0.8063], ["N", 0.0179, 0.2284, 0.6466], ["Al", 0.1, 0.2589, 0.6044], ["N", 0.1361, 0.177, 0.9704], ["Al", 0.0152, 0.9094, 0.7677], ["O", 0.8274, 0.7819, 0.5889], ["O", 0.5831, 0.6643, 0.8965], ["Nd", 0.0277, 0.4358, 0.9261], ["O", 0.4798, 0.4822, 0.8815], ["N", 0.0201, 0.5375, 0.4954], ["O", 0.0776, 0.7936, 0.7516], ["O", 0.2793, 0.1548, 0.8006], ["Nd", 0.4934, 0.5147, 0.9458], ["Nd", 0.893, 0.4087, 0.5405], ["O", 0.9136, 0.5624, 0.9321], ["Al", 0.1139, 0.8265, 0.5612], ["O", 0.8374, 0.3812, 0.6049], ["Nd", 0.3356, 0.0695, 0.5377], ["Nd", 0.1228, 0.5864, 0.6098], ["O", 0.8317, 0.5596, 0.734], ["Al", 0.2261, 0.0334, 0.7841], ["N", 0.0841, 0.035, 0.7759], ["Nd", 0.0582, 0.0994, 0.5408], ["Nd", 0.502, 0.0076, 0.9573], ["O", 0.7351, 0.1074, 0.7936], ["N", 0.4424, 0.1616, 0.6522], ["Nd", 0.9305, 0.9043, 0.6306], ["Al", 0.8462, 0.6453, 0.5825], ["Nd", 0.8074, 0.9132, 0.9226], ["Nd", 0.4742, 0.523, 0.6985], ["O", 0.6504, 0.2399, 0.6199], ["Nd", 0.7517, 0.2802, 0.95], ["O", 0.5744, 0.903, 0.6693], ["O", 0.5637, 0.8463, 0.59], ["Nd", 0.7498, 0.623, 0.9284], ["O", 0.9377, 0.2895, 0.9622], ["N", 0.0377, 0.7208, 0.5365], ["O", 0.0397, 0.2845, 0.558], ["N", 0.6599, 0.8767, 0.7598], ["Nd", 0.3494, 0.2042, 0.7345], ["Nd", 0.5863, 0.8062, 0.5292], ["Nd", 0.499, 0.9739, 0.7686], ["Al", 0.6122, 0.0621, 0.5146], ["N", 0.5085, 0.6116, 0.8138], ["N", 0.8156, 0.5915, 0.5361], ["Al", 0.9293, 0.65, 0.5092], ["Al", 0.6764, 0.5581, 0.5263], ["Nd", 0.3498, 0.3264, 0.6292], ["Nd", 0.5529, 0.0399, 0.6098], ["O", 0.3095, 0.7512, 0.8027], ["O", 0.1431, 0.7045, 0.6787], ["O", 0.3379, 0.2391, 0.5068], ["Al", 0.89, 0.2598, 0.8591], ["O", 0.6568, 0.1963, 0.6934], ["O", 0.6955, 0.9615, 0.5334], ["Nd", 0.0117, 0.7114, 0.9072], ["N", 0.6247, 0.6157, 0.4809], ["N", 0.7645, 0.2713, 0.8852], ["O", 0.9832, 0.9569, 0.9078], ["Nd", 0.0419, 0.0833, 0.6956], ["O", 0.3587, 0.6078, 0.7456], ["Nd", 0.278, 0.0547, 0.6448], ["O", 0.0911, 0.3478, 0.7778], ["O", 0.8578, 0.7499, 0.4837], ["Nd", 0.6551, 0.4268, 0.6067], ["O", 0.6188, 0.1648, 0.9844], ["Al", 0.7994, 0.6304, 0.8406], ["O", 0.1687, 0.1239, 0.8807], ["Al", 0.7239, 0.3752, 0.8483], ["O", 0.3844, 0.9852, 0.5951], ["Nd", 0.6599, 0.2593, 0.7548], ["Nd", 0.6637, 0.7402, 0.6385], ["O", 0.4371, 0.8321, 0.9723], ["O", 0.511, 0.1528, 0.7559], ["O", 0.2858, 0.5322, 0.8143], ["O", 0.4049, 0.7595, 0.5346], ["O", 0.7285, 0.7202, 0.8119], ["O", 0.2058, 0.1772, 0.6922], ["Nd", 0.073, 0.6808, 0.8128], ["Al", 0.1303, 0.6221, 0.5146], ["O", 0.6183, 0.8997, 0.9283], ["O", 0.6699, 0.4202, 0.5394], ["O", 0.6045, 0.644, 0.9833], ["O", 0.2508, 0.9509, 0.8246], ["Nd", 0.9271, 0.4462, 0.774], ["Nd", 0.2903, 0.2751, 0.9346], ["O", 0.2958, 0.3352, 0.8682], ["O", 0.811, 0.8184, 0.673], ["O", 0.211, 0.5457, 0.5467], ["Al", 0.2992, 0.8082, 0.5069], ["O", 0.3139, 0.0044, 0.9424], ["O", 0.6859, 0.4573, 0.9567], ["Nd", 0.2284, 0.469, 0.7536], ["O", 0.6417, 0.6161, 0.6946], ["Nd", 0.7359, 0.9573, 0.7057], ["Nd", 0.4096, 0.5648, 0.5349], ["Nd", 0.8697, 0.8834, 0.5269], ["Nd", 0.8231, 0.241, 0.6584], ["O", 0.8112, 0.0817, 0.9507], ["O", 0.5107, 0.9733, 0.4964], ["N", 0.3206, 0.8621, 0.6672], ["Nd", 0.2226, 0.3519, 0.5417], ["O", 0.777, 0.4333, 0.6701], ["N", 0.1813, 0.7712, 0.6033], ["N", 0.2185, 0.4358, 0.9401], ["O", 0.8766, 0.3634, 0.4759], ["N", 0.1469, 0.1117, 0.4835], ["Nd", 0.618, 0.6976, 0.761], ["O", 0.4966, 0.1128, 0.9024], ["Nd", 0.1548, 0.2612, 0.8339], ["N", 0.1608, 0.7842, 0.8691], ["Nd", 0.5286, 0.2967, 0.5164], ["Al", 0.8742, 0.4917, 0.6357], ["O", 0.348, 0.8624, 0.4643], ["N", 0.096, 0.9397, 0.6629], ["Nd", 0.3775, 0.8, 0.602], ["O", 0.9477, 0.0168, 0.4962], ["O", 0.5812, 0.6133, 0.5596], ["Al", 0.46, 0.8253, 0.6816], ["O", 0.3694, 0.3583, 0.7681], ["O", 0.2985, 0.4131, 0.691], ["O", 0.9879, 0.5125, 0.6668], ["N", 0.1224, 0.6936, 0.9648], ["O", 0.9522, 0.5606, 0.5964], ["Nd", 0.4408, 0.384, 0.8255], ["O", 0.3952, 0.3984, 0.5686], ["O", 0.8633, 0.2581, 0.7314], ["O", 0.5067, 0.9967, 0.8333], ["O", 0.7691, 0.5876, 0.6206], ["Nd", 0.0723, 0.9677, 0.8524], ["O", 0.0084, 0.3036, 0.8804], ["O", 0.5211, 0.3812, 0.6562], ["Nd", 0.2674, 0.5381, 0.8832], ["Nd", 0.2853, 0.8051, 0.9379], ["O", 0.0174, 0.9315, 0.5699], ["O", 0.842, 0.3332, 0.819], ["N", 0.6563, 0.1834, 0.4927], ["Nd", 0.5643, 0.8333, 0.8717], ["O", 0.9765, 0.8523, 0.8127], ["O", 0.477, 0.705, 0.6542], ["O", 0.9422, 0.1356, 0.8451], ["O", 0.4578, 0.4573, 0.4886], ["O", 0.2214, 0.8917, 0.535], ["O", 0.0918, 0.5569, 0.8776], ["O", 0.7216, 0.9547, 0.8633], ["O", 0.8973, 0.7815, 0.9595], ["O", 0.9176, 0.5909, 0.8179], ["Al", 0.7253, 0.5079, 0.7078], ["Al", 0.279, 0.8238, 0.8436], ["Nd", 0.3536, 0.0541, 0.8696], ["O", 0.8661, 0.0478, 0.665], ["Nd", 0.9848, 0.6677, 0.7085], ["Nd", 0.9084, 0.1441, 0.779], ["O", 0.0661, 0.5703, 0.7552], ["O", 0.8947, 0.9597, 0.7486], ["O", 0.4493, 0.3304, 0.9649], ["O", 0.3119, 0.9895, 0.7485], ["Al", 0.1791, 0.821, 0.6524], ["N", 0.7131, 0.5183, 0.8571], ["Nd", 0.6443, 0.1223, 0.8541], ["O", 0.6139, 0.3113, 0.8252], ["O", 0.8304, 0.7205, 0.8797], ["O", 0.2334, 0.6928, 0.4899], ["Nd", 0.2689, 0.8011, 0.7327]]}, "structure_after_r2scan": {"lattice_angstrom": [[12.697, 0.0, 0.0], [0.0, 12.697, 0.0], [0.0, 0.0, 35.404]], "sites_fractional": [["Ga", 0.0379, 0.0481, 0.457], ["In", 0.2489, 0.2128, 0.4569], ["Ga", 0.9737, 0.4572, 0.4563], ["In", 0.2527, 0.7479, 0.4317], ["Ga", 0.4584, 0.9487, 0.4488], ["In", 0.7583, 0.2499, 0.4578], ["Ga", 0.5324, 0.5262, 0.455], ["In", 0.7351, 0.6948, 0.448], ["Sb", 0.1211, 0.3602, 0.4117], ["Sb", 0.3875, 0.1131, 0.4062], ["Sb", 0.0964, 0.8793, 0.4063], ["Sb", 0.3983, 0.6132, 0.4017], ["Sb", 0.6207, 0.3729, 0.4091], ["Sb", 0.8925, 0.1326, 0.4082], ["Sb", 0.6176, 0.8584, 0.4083], ["Sb", 0.8881, 0.6005, 0.4028], ["Ga", 0.002, 0.251, 0.3603], ["In", 0.2435, 0.9952, 0.3608], ["Ga", 0.9929, 0.7449, 0.3597], ["In", 0.2447, 0.4917, 0.3616], ["Ga", 0.5031, 0.2513, 0.3616], ["In", 0.7521, 0.9998, 0.3636], ["Ga", 0.5026, 0.7498, 0.3581], ["In", 0.743, 0.4919, 0.3586], ["Sb", 0.1164, 0.125, 0.3138], ["Sb", 0.3836, 0.375, 0.3138], ["Sb", 0.1164, 0.625, 0.3138], ["Sb", 0.3836, 0.875, 0.3138], ["Sb", 0.6164, 0.125, 0.3138], ["Sb", 0.8836, 0.375, 0.3138], ["Sb", 0.6164, 0.625, 0.3138], ["Sb", 0.8836, 0.875, 0.3138], ["Ga", 0.0, 0.0, 0.269], ["In", 0.25, 0.25, 0.269], ["Ga", 0.0, 0.5, 0.269], ["In", 0.25, 0.75, 0.269], ["Ga", 0.5, 0.0, 0.269], ["In", 0.75, 0.25, 0.269], ["Ga", 0.5, 0.5, 0.269], ["In", 0.75, 0.75, 0.269], ["Sb", 0.1164, 0.375, 0.2242], ["Sb", 0.3836, 0.125, 0.2242], ["Sb", 0.1164, 0.875, 0.2242], ["Sb", 0.3836, 0.625, 0.2242], ["Sb", 0.6164, 0.375, 0.2242], ["Sb", 0.8836, 0.125, 0.2242], ["Sb", 0.6164, 0.875, 0.2242], ["Sb", 0.8836, 0.625, 0.2242], ["Ga", 0.0, 0.25, 0.1793], ["In", 0.25, 0.0, 0.1793], ["Ga", 0.0, 0.75, 0.1793], ["In", 0.25, 0.5, 0.1793], ["Ga", 0.5, 0.25, 0.1793], ["In", 0.75, 0.0, 0.1793], ["Ga", 0.5, 0.75, 0.1793], ["In", 0.75, 0.5, 0.1793], ["Sb", 0.1164, 0.125, 0.1345], ["Sb", 0.3836, 0.375, 0.1345], ["Sb", 0.1164, 0.625, 0.1345], ["Sb", 0.3836, 0.875, 0.1345], ["Sb", 0.6164, 0.125, 0.1345], ["Sb", 0.8836, 0.375, 0.1345], ["Sb", 0.6164, 0.625, 0.1345], ["Sb", 0.8836, 0.875, 0.1345], ["Ga", 0.002, 0.9979, 0.0884], ["In", 0.2446, 0.2595, 0.086], ["Ga", 0.9977, 0.499, 0.088], ["In", 0.244, 0.757, 0.0853], ["Ga", 0.4988, 0.002, 0.0875], ["In", 0.7525, 0.2504, 0.0909], ["Ga", 0.4853, 0.5086, 0.0906], ["In", 0.7539, 0.752, 0.0872], ["Sb", 0.1261, 0.4028, 0.039], ["Sb", 0.3785, 0.1261, 0.0391], ["Sb", 0.108, 0.8836, 0.0358], ["Sb", 0.3728, 0.6226, 0.0397], ["Sb", 0.5999, 0.3703, 0.051], ["Sb", 0.9006, 0.1415, 0.0458], ["Sb", 0.6263, 0.8905, 0.0406], ["Sb", 0.8814, 0.6228, 0.0397], ["Ga", 0.0347, 0.2499, 0.9982], ["In", 0.2197, 0.041, 0.9886], ["Ga", 0.001, 0.7411, 0.9893], ["In", 0.2188, 0.5608, 0.9777], ["Ga", 0.5074, 0.2549, 0.9977], ["In", 0.7407, 0.0608, 0.0009], ["Ga", 0.5112, 0.7441, 0.0021], ["In", 0.6985, 0.5213, 0.0093], ["Al", 0.5588, 0.2378, 0.6639], ["O", 0.3421, 0.6182, 0.931], ["N", 0.209, 0.1712, 0.5844], ["N", 0.1696, 0.3885, 0.6176], ["Nd", 0.0031, 0.1356, 0.9197], ["Al", 0.3721, 0.6305, 0.7964], ["O", 0.3691, 0.8437, 0.8749], ["Al", 0.5712, 0.5733, 0.8522], ["Nd", 0.0932, 0.3568, 0.6784], ["O", 0.5147, 0.1208, 0.5514], ["O", 0.6455, 0.4102, 0.7385], ["O", 0.4507, 0.81, 0.7292], ["Nd", 0.7781, 0.9133, 0.8005], ["N", 0.0094, 0.2303, 0.6439], ["Al", 0.0966, 0.2623, 0.6043], ["N", 0.1339, 0.1729, 0.9671], ["Al", 0.0072, 0.9203, 0.7633], ["O", 0.8171, 0.7858, 0.5859], ["O", 0.5886, 0.6505, 0.8949], ["Nd", 0.0208, 0.432, 0.9232], ["O", 0.4798, 0.4768, 0.8728], ["N", 0.0178, 0.5376, 0.4983], ["O", 0.0719, 0.8034, 0.7481], ["O", 0.2719, 0.165, 0.7939], ["Nd", 0.501, 0.5178, 0.9372], ["Nd", 0.8957, 0.4155, 0.543], ["O", 0.9072, 0.5592, 0.929], ["Al", 0.1108, 0.8309, 0.561], ["O", 0.8309, 0.3864, 0.6054], ["Nd", 0.3272, 0.0765, 0.5406], ["Nd", 0.1182, 0.5912, 0.6114], ["O", 0.8452, 0.5478, 0.7357], ["Al", 0.2207, 0.0371, 0.7814], ["N", 0.0776, 0.0428, 0.7755], ["Nd", 0.0539, 0.1051, 0.5417], ["Nd", 0.5032, 0.9959, 0.9538], ["O", 0.7385, 0.1083, 0.7945], ["N", 0.4299, 0.1668, 0.6576], ["Nd", 0.9224, 0.907, 0.6299], ["Al", 0.8376, 0.648, 0.5833], ["Nd", 0.8053, 0.9138, 0.9174], ["Nd", 0.4845, 0.4822, 0.7169], ["O", 0.6394, 0.242, 0.6221], ["Nd", 0.7508, 0.2799, 0.9453], ["O", 0.5645, 0.921, 0.6671], ["O", 0.5614, 0.8659, 0.5881], ["Nd", 0.7509, 0.6362, 0.9317], ["O", 0.934, 0.287, 0.959], ["N", 0.0354, 0.7245, 0.5366], ["O", 0.0384, 0.2901, 0.5576], ["N", 0.6498, 0.8957, 0.7553], ["Nd", 0.3413, 0.2101, 0.7304], ["Nd", 0.5791, 0.8116, 0.5291], ["Nd", 0.483, 0.9737, 0.7676], ["Al", 0.6058, 0.0647, 0.5151], ["N", 0.5028, 0.6543, 0.8152], ["N", 0.8134, 0.5891, 0.5372], ["Al", 0.9265, 0.6522, 0.5109], ["Al", 0.6717, 0.5634, 0.5297], ["Nd", 0.3453, 0.331, 0.6356], ["Nd", 0.5392, 0.0473, 0.6122], ["O", 0.2794, 0.7382, 0.8008], ["O", 0.1373, 0.7034, 0.6759], ["O", 0.3349, 0.2473, 0.5098], ["Al", 0.8848, 0.2578, 0.8559], ["O", 0.6574, 0.1823, 0.6942], ["O", 0.6958, 0.9608, 0.5277], ["Nd", 0.0057, 0.7012, 0.9029], ["N", 0.6212, 0.6183, 0.4833], ["N", 0.7585, 0.2706, 0.8812], ["O", 0.974, 0.9644, 0.9032], ["Nd", 0.0251, 0.091, 0.6917], ["O", 0.3552, 0.6025, 0.7466], ["Nd", 0.2657, 0.0547, 0.6464], ["O", 0.0883, 0.3581, 0.7838], ["O", 0.8536, 0.7519, 0.4857], ["Nd", 0.6509, 0.4272, 0.6123], ["O", 0.6156, 0.165, 0.9781], ["Al", 0.7887, 0.6449, 0.8394], ["O", 0.1653, 0.1118, 0.8791], ["Al", 0.7156, 0.3722, 0.843], ["O", 0.3744, 0.9932, 0.5969], ["Nd", 0.6481, 0.2377, 0.7578], ["Nd", 0.6561, 0.7558, 0.6318], ["O", 0.4317, 0.8248, 0.9699], ["O", 0.4979, 0.1461, 0.7541], ["O", 0.307, 0.5138, 0.8152], ["O", 0.4004, 0.7572, 0.5359], ["O", 0.7149, 0.742, 0.8141], ["O", 0.1921, 0.1753, 0.6914], ["Nd", 0.0686, 0.7072, 0.8076], ["Al", 0.1288, 0.6241, 0.5164], ["O", 0.6164, 0.891, 0.9242], ["O", 0.6482, 0.4294, 0.5454], ["O", 0.5998, 0.6393, 0.9805], ["O", 0.2479, 0.9533, 0.8221], ["Nd", 0.9318, 0.4667, 0.7843], ["Nd", 0.2831, 0.2752, 0.9343], ["O", 0.2843, 0.3246, 0.8677], ["O", 0.7923, 0.829, 0.6686], ["O", 0.2129, 0.5498, 0.5488], ["Al", 0.2974, 0.8088, 0.5079], ["O", 0.3138, 0.9912, 0.9388], ["O", 0.6857, 0.458, 0.9527], ["Nd", 0.228, 0.4652, 0.7574], ["O", 0.6298, 0.5999, 0.7089], ["Nd", 0.7244, 0.9704, 0.7008], ["Nd", 0.4146, 0.5658, 0.5414], ["Nd", 0.8671, 0.8878, 0.5267], ["Nd", 0.8194, 0.241, 0.6575], ["O", 0.8068, 0.0813, 0.946], ["O", 0.5019, 0.976, 0.4977], ["N", 0.3117, 0.8648, 0.6666], ["Nd", 0.2262, 0.3591, 0.5477], ["O", 0.7721, 0.4368, 0.671], ["N", 0.1797, 0.7723, 0.6021], ["N", 0.2057, 0.4306, 0.939], ["O", 0.8717, 0.3664, 0.479], ["N", 0.1495, 0.1087, 0.4859], ["Nd", 0.604, 0.718, 0.7602], ["O", 0.4927, 0.105, 0.9003], ["Nd", 0.1432, 0.2471, 0.8337], ["N", 0.1429, 0.7923, 0.8645], ["Nd", 0.5226, 0.3006, 0.5222], ["Al", 0.8682, 0.4964, 0.6369], ["O", 0.3471, 0.8596, 0.4644], ["N", 0.0862, 0.9412, 0.6601], ["Nd", 0.3715, 0.8128, 0.6015], ["O", 0.9454, 0.0236, 0.4968], ["O", 0.5827, 0.6336, 0.5618], ["Al", 0.4555, 0.8352, 0.6797], ["O", 0.4024, 0.3664, 0.7622], ["O", 0.2815, 0.3865, 0.6983], ["O", 0.9863, 0.5131, 0.6668], ["N", 0.1201, 0.6946, 0.96], ["O", 0.9463, 0.5683, 0.5985], ["Nd", 0.4276, 0.3584, 0.8261], ["O", 0.3962, 0.4035, 0.5751], ["O", 0.8927, 0.2297, 0.7199], ["O", 0.5021, 0.9875, 0.8321], ["O", 0.7599, 0.5935, 0.6218], ["Nd", 0.0653, 0.9688, 0.8488], ["O", 0.0019, 0.3039, 0.8785], ["O", 0.5173, 0.3784, 0.6632], ["Nd", 0.2603, 0.5215, 0.8813], ["Nd", 0.2858, 0.7938, 0.934], ["O", 0.0118, 0.9353, 0.5691], ["O", 0.8386, 0.3275, 0.8144], ["N", 0.646, 0.1899, 0.4942], ["Nd", 0.5684, 0.8236, 0.8649], ["O", 0.9626, 0.8635, 0.8075], ["O", 0.4802, 0.7291, 0.6475], ["O", 0.9507, 0.14, 0.8425], ["O", 0.4529, 0.4614, 0.4932], ["O", 0.222, 0.8957, 0.5356], ["O", 0.0891, 0.5518, 0.8766], ["O", 0.7185, 0.9548, 0.8602], ["O", 0.8908, 0.7766, 0.9552], ["O", 0.9161, 0.6167, 0.82], ["Al", 0.7295, 0.4994, 0.7136], ["Al", 0.2672, 0.8223, 0.8406], ["Nd", 0.3458, 0.0354, 0.873], ["O", 0.8544, 0.0528, 0.657], ["Nd", 0.9883, 0.6571, 0.7096], ["Nd", 0.9107, 0.149, 0.7763], ["O", 0.0753, 0.5749, 0.7571], ["O", 0.8898, 0.976, 0.7437], ["O", 0.4457, 0.3352, 0.9598], ["O", 0.3005, 0.9821, 0.7462], ["Al", 0.1712, 0.8234, 0.6506], ["N", 0.7083, 0.5185, 0.8444], ["Nd", 0.6344, 0.1148, 0.8548], ["O", 0.6036, 0.2989, 0.8237], ["O", 0.8197, 0.7256, 0.8809], ["O", 0.2279, 0.6961, 0.4902], ["Nd", 0.2637, 0.798, 0.7295]]}, "definitions": "The barrier for holes is the channel's valence edge less the insulator's, and that for electrons is the insulator's conduction edge less the channel's. By our own rule, the glass's valence edge passes over one filled level for every 20 anions, which in oxides usually puts it 0.2 to 0.7 eV under the highest, and with nitrogen can put it further. Its conduction edge passes over up to as many empty levels that are spread over fewer than ten atoms.", "notes_on_the_results": {"caveats": ["The channel has next to no gap in this calculation, and any that the real one has would lower the barrier for electrons."]}, "run_times": ["r²SCAN and HSE06 on the channel's crystal in our DFT code (8 atoms): 296 s on 16 vCPUs (Intel Xeon).", "melt, quench and vibrations of the glass with PET-MAD, 6 runs (104 atoms): 889 to 1,628 s each on 4 vCPUs (Intel Xeon).", "r²SCAN relaxation of the glass in our DFT code, 6 runs (104 atoms): 188 to 490 s each on 16 vCPUs (AMD EPYC).", "levels of the glass in our DFT code, once with HSE06 and twice with dielectric-dependent PBE0, 6 runs (104 atoms): 251 to 477 s each on 16 vCPUs (AMD EPYC).", "melt and quench of the insulator on the channel with PET-MAD, 10 runs (264 atoms): 1,283 to 1,765 s each on 16 vCPUs (AMD EPYC).", "r²SCAN relaxation of the stack in our DFT code, 10 runs (264 atoms): 580 to 1,126 s each on 16 vCPUs (AMD EPYC, Intel Xeon)."]}